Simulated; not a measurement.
{"step": "Al(N(CH3)2)2(dmap)* → Al(N(CH3)2)2* + dmap*", "abbreviations": {"dmap": "1-dimethylamino-2-propoxide, C5H12NO"}, "face": "Ni₂Al₃(10-11)", "about": "Part of a network of reactions for the thermal atomic layer deposition of Ni2Al3 on itself. The slab was cut from the crystal at rev-vdW-DF2's lattice (a = 4.023, c = 4.895 Å), and is 8.5 Å thick, with its lowest 56% of atoms held and Al outermost. In rev-vdW-DF2 it had the lowest surface energy of 27 endings of 9 low-index faces that aren't polar, each in its smallest cell, at chemical potentials midway between those of the film's equilibria with its two neighbouring solids. In rev-vdW-DF2's tests of this slab with Cl, CO and an adatom, a finer k-mesh than the energies' moved an energy of adsorption by up to 0.01 eV (0.9%), a wider cell (where the site was the same) by 0.01 eV (0.9%), and more held layers by 0.04 eV (2.9%), where the percentages are of those energies' mean size.", "method": "Plane-wave PAW DFT in our DFT code. rev-vdW-DF2 made the structures and vibrations, from starts that learned potentials proposed, and r²SCAN+rVV10, optB88-vdW and RPBE are single points on those structures. optB88-vdW is close kin to rev-vdW-DF2, so their agreement shows little, and RPBE has no dispersion, so it binds large fragments too weakly. A star marks what is adsorbed. Each fragment is alone in its cell on a clean face, where a film that grows is crowded and rough. Energies are electronic, with no zero-point energy unless they say so. The slab is Al96Ni48, with its lowest 80 atoms held, in a cell of 1.93 nm² by 27.5 Å, with a dipole correction. Its k-mesh is 2×2 shifted for structures and 3×3 for energies, which are extrapolated from a Gaussian smearing of 0.2 eV. Each energy had a search for lower electronic states. rev-vdW-DF2's also tested for a magnet, and the other methods have spin only where it found one. Wavenumbers are with the slab held still, so by the reduced mass the stretch of a bond to one of its atoms is too low, by up to about half where that atom is much the lighter. Reactants and products are each at their lowest found, and apart, from runs that aren't among those timed here. Free molecules and solids were relaxed in rev-vdW-DF2 too, in cells and meshes of their own, and each method has one cutoff for them and the slab. Atoms count as bonded within 1.22 times the sum of their covalent radii plus 0.1 Å, and hollows of different stacking aren't told apart.", "search": "The learned potential PET-MAD began 32 scans, and refined the lowest. Another learned potential climbed from 32 copies of the lowest tops. A second search began from a low pose of Al(N(CH3)2)2(dmap)* that DFT had relaxed. DFT tried 4 of the lowest paths, and a lower one may exist. Moves between sites and conformers are taken to be faster than the step. One calculator jumped between all these structures, which is the likely cause of any warning on its trajectory's energy.", "known_errors": ["Against 15 barriers of small molecules on Ru, Rh, Ir and NiAl, derived from measurements (three are those of functionals that match molecular beams, one of them RPBE), the mean absolute error was 0.41 eV (46% of the mean size) in rev-vdW-DF2, 0.50 (55%) in r²SCAN+rVV10, 0.35 (39%) in optB88-vdW and 0.16 (18%) in RPBE. On average rev-vdW-DF2 put the 7 from the gas 0.56 eV (77%) too low, the 5 splittings on the surface 0.29 eV (31%) too low and the 3 recombinations 0.28 eV (22%) too high. In rev-vdW-DF2, 29 differences between them of over 0.2 eV (0.87 on average) were 58% off, and 86% had the right sign. So rev-vdW-DF2 missed our pass mark (0.2 eV and 25%, with differences under 50% off and 85% right in sign). RPBE met it. Trends between faces are barely tested. No measured case had a halogen, a precursor or a large ligand, or was on Mo or a silicide.", "In all 26 whole reactions that were checked against tabulated enthalpies (of metal halides, carbonyls and RuO₄), all four methods put the way from the gaseous precursor to the film too far uphill, by a mean 1.6 to 1.9 eV a molecule (47% to 57% of the mean size). Their spread doesn't show this error, and how it's shared among the steps is unknown.", "A random 162 steps were searched again on PET-MAD alone, about three times as hard and from another seed. In rev-vdW-DF2 its top was over 0.1 eV lower (about 14% of a typical barrier) in 24, and that much higher in 11. Only 10 of the lower ones were converged saddles that lead to the products, and those were at most 0.5 eV lower.", "As a test of the program alone, VASP made r²SCAN+rVV10 single points on the same structures for 1099 steps of smaller fragments without spin. Its barriers differed from our DFT code's by a mean 0.004 eV (0.6% of their mean size), and by at most 0.03."], "outcome": "The top is a saddle that was converged on DFT's forces, with a negative curvature along its mode. DFT relaxations from its two sides gave the structures before and after it. Those could stop at 0.05 eV/Å, so either may be a shelf and no true minimum.", "top_above_the_reactants_eV": {"rev-vdW-DF2": 0.58, "r²SCAN+rVV10": 0.65, "optB88-vdW": 0.58, "RPBE": 0.43, "range": "0.22 eV, 39% of their mean size (0.07 eV without RPBE)"}, "top_above_the_free_molecule_eV": {"rev-vdW-DF2": -2.47, "r²SCAN+rVV10": -2.54, "optB88-vdW": -2.59, "RPBE": -0.66, "range": "1.93 eV, 93% of their mean size (0.12 eV without RPBE)", "signs": "agree"}, "reaction_energy_eV": {"rev-vdW-DF2": -0.18, "r²SCAN+rVV10": -0.2, "optB88-vdW": -0.07, "RPBE": -0.22, "range": "0.15 eV, 90% of their mean size (0.13 eV without RPBE)", "signs": "agree"}, "rates": {"about": "By transition-state theory, at kT/h over the highest in free energy of the top and the two sides, with no tunnelling, diffusion or count of equivalent paths. Where two fragments meet, a constant is per site, and is to be multiplied by both coverages. The adsorbate's atoms vibrate harmonically on a rigid slab, with imaginary modes and those under 50 cm⁻¹ raised to that, which understates the entropy of what is loosely bound.", "°C": [200, 300, 400], "forward": {"rev-vdW-DF2_zero_point_change_to_the_top_eV": -0.02, "rev-vdW-DF2_prefactor_over_the_top_at_300_°C_per_s": "1.2e+13", "log10_rate_constant_per_s": {"rev-vdW-DF2": [7.1, 8.2, 8.9], "r²SCAN+rVV10": [6.3, 7.5, 8.4], "optB88-vdW": [7.0, 8.1, 8.9], "RPBE": [8.7, 9.5, 10.1], "range": [2.4, 2.0, 1.7], "range_without_RPBE": [0.8, 0.7, 0.5]}}, "backward": {"rev-vdW-DF2_zero_point_change_to_the_top_eV": -0.03, "rev-vdW-DF2_prefactor_over_the_top_at_300_°C_per_s": "2.8e+13", "log10_rate_constant_per_s": {"rev-vdW-DF2": [5.7, 7.1, 8.0], "r²SCAN+rVV10": [4.6, 6.2, 7.3], "optB88-vdW": [6.7, 7.9, 8.8], "RPBE": [6.9, 8.0, 8.9], "range": [2.3, 1.8, 1.6], "range_without_RPBE": [2.1, 1.7, 1.5]}}, "from_the_gas": {"about": "Of an ideal gas that is trapped at every collision, and then either leaves or takes this step, on 15 sites a nm².", "collisions_per_site_and_s_at_10_Pa": [5500.0, 5000.0, 4600.0], "log10_chance_per_collision": {"rev-vdW-DF2": [0.0, 0.0, 0.0], "r²SCAN+rVV10": [0.0, 0.0, 0.0], "optB88-vdW": [0.0, 0.0, 0.0], "RPBE": [-1.2, -2.2, -2.9], "range": [1.2, 2.2, 2.9], "range_without_RPBE": [0.0, 0.0, 0.0]}}}, "in_rev-vdW-DF2": {"apart": {"Al(N(CH3)2)2(dmap)*": "Al to 3 Al; O to 1 Al; N to 1 Al (×2)", "Al(N(CH3)2)2*": "Al to 3 Al and 1 Ni; N to 1 Al (×2)", "dmap*": "O to 2 Al; N to 1 Al"}, "along_the_path": {"before": {"eV_against_the_top_on_the_structures_mesh": -0.58, "parting_Al1–O8_Å": 1.92, "bonded": "Al to 3 Al; O to 1 Al; N to 1 Al (×2)"}, "top": {"eV_against_the_top_on_the_structures_mesh": 0.0, "parting_Al1–O8_Å": 3.19, "bonded": "Al to 2 Al; O to 1 Al; N to 1 Al (×2)"}, "after": {"eV_against_the_top_on_the_structures_mesh": -0.09, "parting_Al1–O8_Å": 4.11, "bonded": "Al to 4 Al; O to 1 Al; N to 1 Al (×2)"}}, "at_the_top": {"bonds_to_the_slab_Å": {"Al1–Al(s)": [2.5, 3.05], "O8–Al(s)": [1.77], "N12–Al(s)": [2.22], "N25–Al(s)": [2.06]}, "own_bonds_Å": {"C2–C6": 1.53, "C6–O8": 1.4, "C6–C9": 1.53, "C9–N12": 1.5, "N12–C13": 1.49, "N12–C17": 1.48, "Al1–N25": 1.97, "C21–N25": 1.49, "N25–C26": 1.48, "Al1–N34": 1.81, "C30–N34": 1.45, "N34–C35": 1.46}, "bader_charge_e": -1.66, "bader_charges_e": {"Al1": 1.06, "C2": 0.01, "C6": 0.59, "O8": -1.37, "C9": 0.27, "N12": -1.09, "C13": 0.27, "C17": 0.28, "C21": 0.26, "N25": -1.49, "C26": 0.29, "C30": 0.36, "N34": -1.4, "C35": 0.34}, "work_function_eV": {"clean": 3.88, "with_it": 3.12}, "largest_move_of_a_slab_atom_Å": 0.38, "wavenumbers_cm-1": "41i 64 67 70 74 82 87 102 117 125 152 168 175 188 194 199 214 220 224 229 234 252 261 271 296 302 318 336 351 353 381 390 442 459 479 491 503 532 625 804 866 878 892 931 964 971 996 1009 1051 1063 1074 1074 1077 1083 1087 1122 1134 1137 1153 1160 1168 1200 1212 1252 1271 1308 1345 1349 1359 1377 1383 1390 1399 1408 1410 1413 1416 1418 1422 1425 1425 1431 1434 1437 1440 1441 1449 1450 1452 1467 2840 2843 2849 2870 2884 2889 2894 2898 2904 2909 2930 2940 2951 2953 2954 2966 2978 2993 2996 3004 3007 3014 3021 3033", "structure_Å": "Al1 0.00 0.00 2.30; C2 4.70 0.96 3.65; H3 4.43 -0.09 3.79; H4 5.51 1.01 2.91; H5 5.07 1.36 4.61; C6 3.48 1.75 3.16; H7 2.70 1.68 3.95; O8 2.93 1.23 1.98; C9 3.88 3.22 3.03; H10 4.14 3.59 4.04; H11 4.77 3.32 2.39; N12 2.83 4.14 2.47; C13 1.51 3.84 3.07; H14 0.79 4.60 2.74; H15 1.58 3.87 4.18; H16 1.16 2.85 2.75; C17 3.22 5.51 2.88; H18 4.20 5.77 2.47; H19 2.48 6.24 2.50; H20 3.25 5.58 3.98; C21 2.08 -1.85 2.97; H22 1.96 -1.68 4.05; H23 2.57 -2.83 2.82; H24 2.73 -1.06 2.56; N25 0.76 -1.81 2.27; C26 -0.10 -2.85 2.89; H27 -0.19 -2.69 3.98; H28 -1.12 -2.80 2.46; H29 0.31 -3.86 2.71; C30 -0.29 -0.01 5.24; H31 -1.25 -0.28 5.73; H32 0.32 -0.92 5.18; H33 0.22 0.70 5.92; N34 -0.50 0.58 3.93; C35 -1.29 1.80 4.02; H36 -1.44 2.23 3.01; H37 -0.80 2.56 4.65; H38 -2.29 1.61 4.45; Al(s) 1.01 -2.01 0.24; Al(s) 0.24 0.95 0.00; Al(s) 3.26 1.19 0.24; Al(s) 2.66 4.12 0.25"}}, "notes": ["Whatever has over nine atoms other than H is in a wider cell than the rest. Each energy is taken against its own cell's clean slab.", "No barrier was sought between the gas and its adsorbed state."], "run_times": ["a search for a fragment's poses with the learned potential PET-MAD (182 atoms): 1,606 s on 16 vCPUs (AMD EPYC).", "a search for a step's saddles with the learned potential PET-MAD, 2 runs (182 atoms): 3,500 to 4,769 s each on 16 vCPUs (AMD EPYC, Intel Xeon).", "rev-vdW-DF2 search for a saddle and its ends in our DFT code, with the learned potential PET-MAD choosing the steps, 3 runs (182 atoms): 828 to 9,844 s each on 16 vCPUs (AMD EPYC, Intel Xeon).", "rev-vdW-DF2 relaxation of a slab in our DFT code (144 atoms): 128 s on 16 vCPUs (Intel Xeon).", "rev-vdW-DF2 single point on a slab in our DFT code, with a search for lower electronic states, 2 runs (144 atoms): 99 to 707 s each on 16 vCPUs (AMD EPYC, Intel Xeon).", "r²SCAN+rVV10 single point on a slab in our DFT code, with a search for lower electronic states, 2 runs (144 to 182 atoms): 278 to 380 s each on 16 vCPUs (AMD EPYC, Intel Xeon).", "optB88-vdW single point on a slab in our DFT code, with a search for lower electronic states, 2 runs (144 to 182 atoms): 102 to 179 s each on 16 vCPUs (AMD EPYC, Intel Xeon).", "RPBE single point on a slab in our DFT code, with a search for lower electronic states, 2 runs (144 to 182 atoms): 76 to 135 s each on 16 vCPUs (AMD EPYC).", "searches for saddles and their ends with a learned potential, and not DFT (182 atoms): 14 s on one shared H100.", "rev-vdW-DF2 relaxation of a held top in our DFT code, with the learned potential PET-MAD choosing the steps (182 atoms): 216 s on 16 vCPUs (Intel Xeon).", "a run of our DFT code that needed more memory (182 atoms): 386 s on 16 vCPUs (Intel Xeon).", "rev-vdW-DF2 single point on a slab in our DFT code, with a search for lower electronic states (182 atoms): 328 s on 32 vCPUs (AMD EPYC).", "rev-vdW-DF2 force constants of an adsorbate by finite differences in our DFT code, 7 runs (182 atoms): 1,079 to 3,337 s each on 16 vCPUs (AMD EPYC, Intel Xeon)."]}